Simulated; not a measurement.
{"formula": "MgBeSe2", "space_group": "I-42d", "property": "self-trapping of a carrier as a small polaron", "of": {"carrier": "electron"}, "method": {"name": "r²SCAN supercell at one k-point, searched from several distortions in PBEsol, with the carrier's self-interaction avoided by taking its energy from an orbital of the distorted, neutral cell and its forces from a run with a twentieth of it", "program": "VASP 6.6.1, with our DFT code for the permittivities", "known_error": "In 34 cases in oxides and halides, of which only three were free holes, it agreed with measurement on whether a carrier traps itself."}, "notes": ["A starting distortion around a single atom was calculated for Be and Mg, and for no other element.", "The remaining notes are on the crystal's structure and ground state.", "The gap in r²SCAN is typically 20 to 30% too narrow, by our tests."], "values": {"trapping_energy_eV": 0.0}, "structure": {"cell": {"a": 5.644, "c": 10.715}, "sites": [["Mg", "4a", 0, 0, 0], ["Be", "4b", 0, 0, 0.5], ["Se", "8d", 0.2962, 0.25, 0.125]], "relaxed_in": "r²SCAN", "starting_structure": "a calculated one from the Alexandria database"}, "ground_state": {"method": "r²SCAN", "program": "our DFT code", "energy_above_hull_meV_per_atom": 44, "magnetic_order": "none"}, "notes_on_the_results": {"notes": ["The supercell has 48 atoms, and its images lie 10.4 Å apart. In that cell, at one mean-value k-point, away from Γ, VASP relaxed three starting distortions with PBEsol, in which none bound the electron, and then the likeliest of them with r²SCAN. In r²SCAN, at that k-point, the undistorted cell's lowest empty orbital is 50% on Se, 27% on Be and 23% on Mg, counting only what lies within spheres about the atoms, which would miss much of it if it is s-like.", "No self-trapped electron was found. From the likeliest starting structure it spread too far to count as localised in both functionals, even when the forces that it exerts on the atoms were artificially increased. So the trapping energy is given as 0. A large polaron, wider than the cell, isn't ruled out."]}, "run_times": {"this_property": ["Our DFT code, r²SCAN single point (8 atoms, 75 k-points): 3 s on 4 vCPUs (Intel Xeon 6975P-C).", "Our DFT code, r²SCAN DFPT Γ-point phonons, permittivity and Born charges with their ground state (8 atoms, 75 k-points, further k-points of its own for the field's response): 20 s on 16 vCPUs (AMD EPYC)."]}}